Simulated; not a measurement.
{"formula": "Mn4(P4O13)(PO4)(P2O7)", "space_group": "P-1", "property": "refractive index and optical absorption", "method": {"name": "r²SCAN+U by independent particles, moved to HSE06's gap, without excitons, local fields, phonons or spin–orbit coupling", "program": "dft", "known_error": "We have no test on magnets, and in our tests on 54 other crystals with direct gaps over 1.2 eV, it missed the refractive index measured below the gap by 3% on average."}, "notes": ["The onsets share the error of HSE06's gap. In our tests on 44 magnetic insulators of 3d metals, HSE06 missed the measured gap, mostly an edge of absorption, by 0.7 eV on average, and was usually too wide.", "Coordinates of k are in the reciprocal axes of the conventional cell.", "The remaining notes are on the crystal's structure and ground state.", "In our tests on oxides, the gap in r²SCAN with a U missed measured ones by 0.5 eV on average, and was about as often too wide as too narrow.", "r²SCAN+U can choose the wrong magnetic order, or give one to a crystal that really has none."], "caution": "Some of these results are doubtful; see the notes after them.", "structure": {"cell": {"a": 10.01, "b": 10.479, "c": 10.591, "alpha": 110.22, "beta": 110.37, "gamma": 106.46}, "sites": [["Mn", "2i", 0.0002, 0.3881, 0.2423], ["Mn", "2i", 0.0142, 0.1617, 0.3912], ["Mn", "2i", 0.4904, 0.1163, 0.4243], ["Mn", "2i", 0.4996, 0.3259, 0.917], ["P", "2i", 0.2282, 0.681, 0.61], ["P", "2i", 0.2358, 0.48, 0.742], ["P", "2i", 0.2598, 0.0619, 0.5551], ["P", "2i", 0.2416, 0.1087, 0.9695], ["P", "2i", 0.2813, 0.2999, 0.2727], ["P", "2i", 0.3053, 0.8895, 0.0625], ["P", "2i", 0.2973, 0.5628, 0.2343], ["O", "2i", 0.0889, -0.01, 0.8236], ["O", "2i", 0.1184, 0.7213, 0.6767], ["O", "2i", 0.1367, 0.5316, 0.811], ["O", "2i", 0.1148, 0.4706, 0.1618], ["O", "2i", 0.1235, 0.7869, 0.9505], ["O", "2i", 0.1474, 0.3082, 0.3099], ["O", "2i", 0.1554, 0.9382, 0.568], ["O", "2i", 0.1252, 0.5655, 0.4401], ["O", "2i", 0.162, 0.0869, 0.425], ["O", "2i", 0.1394, 0.3267, 0.5992], ["O", "2i", 0.1884, 0.173, 0.0943], ["O", "2i", 0.3083, 0.6042, 0.6978], ["O", "2i", 0.3598, 0.2155, 0.7059], ["O", "2i", 0.329, 0.9517, 0.2251], ["O", "2i", 0.3464, 0.0347, 0.0322], ["O", "2i", 0.3423, 0.2442, 0.9694], ["O", "2i", 0.33, 0.5709, 0.1087], ["O", "2i", 0.3714, 0.4574, 0.2836], ["O", "2i", 0.3766, 0.016, 0.5063], ["O", "2i", 0.3661, 0.7125, 0.3758], ["O", "2i", 0.3653, 0.8226, 0.6527], ["O", "2i", 0.3809, 0.4977, 0.8714], ["O", "2i", 0.3977, 0.2693, 0.3717], ["O", "2i", 0.411, 0.8215, 0.0353]], "relaxed_in": "r²SCAN+U (U = 1.7 eV on Mn)", "starting_structure": "a calculated one from the Materials Project"}, "values": {"refractive_index_at_long_wavelengths": 1.83, "electronic_permittivity": 3.34, "refractive_index_at_589_nm": 1.97, "refractive_index_at_589_nm_by_polarisation": {"at 11° from b": 1.87, "at 28° from c": 1.98, "at 19° from a": 2.06}, "birefringence_at_long_wavelengths": 0.103, "birefringence_at_589_nm": 0.183, "abbe_number": null, "onset_of_direct_absorption_at_1_per_μm_eV": 2.2, "onset_above_band_gap_eV": 0.07, "onset_of_direct_absorption_at_10_per_μm_eV": 3.4, "direct_absorption_at_589_nm_per_μm": 0, "efficiency_of_an_ideal_solar_cell_0.5_μm_thick_by_direct_absorption_percent": 16.5}, "ground_state": {"method": "r²SCAN+U", "program": "dft", "energy_above_hull_meV_per_atom": 21, "magnetic_order": "ferromagnetic", "kind_of_order_is_decided_in_this_method": false}, "notes_on_the_results": {"notes": ["Every transition is moved up by 1.19 eV, which makes the least direct gap 2.19 eV, as in HSE06. The band gap in HSE06 is 2.14 eV, and without phonons nothing is absorbed between the two.", "The transition across r²SCAN+U's least direct gap, at a point near k = (0.09, 0.27, 0.06), is forbidden or nearly so: its Kane energy 2|p|²/m is under 0.01 eV. The first transition at that point whose mean Kane energy is 1 eV or more lies 2.92 eV higher.", "Some polarisation reaches 1 per μm at 2.19 eV, and at 2.53 eV all of them do, a spread of 0.34 eV. The first polarisation lies at 17° from c and the last at 22° from b, 72° apart. In between, the strongest absorption falls back to 1.7 per μm, at 2.30 eV.", "Up to 9 eV, the mean ε₂, smoothed by 0.1 eV, has peaks of 1.1 at 3.4 eV, 1.7 at 5.1 eV and 1.7 at 6.4 eV.", "The mean index rises by 0.1701 from 656 to 486 nm, for an Abbe number of 5.7, which doesn't count, since the crystal absorbs at or near those wavelengths.", "The mean indices, the absorption, its onsets and the efficiency are from n and k averaged over the three principal polarisations, whose permittivities are the eigenvalues of the complex tensor. The electronic permittivity is the mean of those eigenvalues in the static limit, and so needn't be the mean index squared.", "Sunlight (AM1.5G) offers 11.8 mA/cm² above the band gap of 2.14 eV, of which a film 500 nm thick on a mirror, with no reflection at its front, absorbs 9.8 by direct transitions. With only the radiative loss of a perfect absorber with that gap, a film's efficiency would be 16.5%. That is as uncertain as the absorption near the edge.", "The shift exceeds the gap that it corrects, so the strength of the absorption near the edge is uncertain. Where that absorption is strong, the index is uncertain too, even at long wavelengths. In a magnet one shift for all transitions is crude, and those within an ion's own shell, which colour many such crystals, are missing.", "The remaining notes are on the crystal's structure and ground state.", "The magnetic order is undecided, since the lowest states are too close to rank with confidence.", "The gap depends on the order: in r²SCAN+U and on the same k-points, another state, with opposed spins and no net moment, has a gap that is 0.20 eV wider."]}, "run_times": {"this_property": ["HSE06 single point with band energies (70 atoms, 8 k-points, bands at 5 k-points, spin-polarised): 3.0 min on 32 vCPUs (Intel Xeon).", "r²SCAN+U single point with independent-particle optics (70 atoms, 4×4×4 k-mesh, 487 bands, k·p interpolation between the k-points, spin-polarised): 5.6 min on 16 vCPUs (AMD EPYC).", "r²SCAN+U single point with independent-particle optics (70 atoms, 4×4×4 k-mesh, 1 k-point for the optics, 127 empty bands, spin-polarised): 20 min on 16 vCPUs (AMD EPYC).", "Together these used 8.5 vCPU-hours."]}}